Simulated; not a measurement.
{"material": "amorphous Sb₅₀P₁₁Se₃₉", "family": "selector and phase-change alloys", "design": {"base": "Sb", "second": "Se", "second_percent": 39, "third": "P", "third_percent": 11, "fourth": null, "fourth_percent": 0}, "nominal_atomic_percent": {"P": 11.0, "Sb": 50.0, "Se": 39.0}, "method": "One cell of this glass, which learned potentials quenched from the melt and DFT then relaxed. One cell's values scatter about the glass's. The melts were cooled under a load, which was chosen to bring six trial glasses near their measured densities. So fast a quench leaves more disorder than a real glass has, and the composition may really crystallise or unmix. VASP then calculated the cells in r²SCAN+rVV10 at one k-point, without spin. A cell counts as relaxed if no force is over 0.15 eV/Å. A learned potential proposes how the ions follow a strain or a field, and directions in which it slides are pinned. That can leave one cell's modulus a fifth too high. The moduli are Voigt's averages, an upper bound. Neighbours are counted within 0.4 Å of the sum of their covalent radii but not across four-membered rings, and their means are over the atoms. The mean bond length averages each kind of bond's median. The formation energy is from the elements' crystals and molecules, whose runs had their own cutoff and k-meshes, with no correction. The electrons' responses are plain r²SCAN's. The spectrum is of independent electrons on a finer mesh, with the empty bands raised by HSE06's shift. Tauc's line is fitted where α is 100,000 to 400,000 per cm. The index is at 1550 nm, from that spectrum alone. The index leaves out the defects' absorption, below the Tauc gap or under 0.25 eV in r²SCAN. A nearly gapless cell's index can be a fifth from the others'.", "check_against_measurements": {"summary": "Against measurements on chalcogenide films and glasses, this method's mean error, and its root-mean-square error in a change, were: density 3% low and 4% (32 cases, and 1 with no value); Young's modulus 14% low and 20% (32 cases); index 7% high and 11% (18 cases); dielectric constant κ 4% high and 24% (8 cases, and 2 with no value); Tauc gap 22% low and 29% (27 cases). Over amorphous materials of all sorts, they were 1% high and 2% for 50 bond lengths, and 1% high and 13% for 53 coordination numbers. Between like materials the Tauc gap did no better than predicting no change. There were too few cases to judge dielectric constant κ. No formation energy or thermal conductivity was compared.", "properties": {"density": {"bar": "met", "least_change_taken_as_resolved": "10%"}, "Young's modulus": {"bar": "missed, with an error in a change of 20%, against a bar of 13% and 44% for predicting no change", "least_change_taken_as_resolved": "22%"}, "refractive index": {"bar": "missed, with an error in a change of 11%, against a bar of 3.5% and 22% for predicting no change", "least_change_taken_as_resolved": "13%"}, "mean bond length": {"bar": "missed, with an error in a change of 2.7% among films, against a bar of 2% and 22% for predicting no change", "least_change_taken_as_resolved": "4%"}, "mean coordination number": {"bar": "missed, with an error in a change of 13% (15% among films), against a bar of 10% and 69% for predicting no change", "least_change_taken_as_resolved": "17%"}}, "failed": {"Tauc gap, between like materials": "an error in a change of 29%, against a bar of 9% and 24% for predicting no change"}}, "atoms_in_the_cell": {"P": 11, "Sb": 49, "Se": 38}, "density_g_per_cm3": 5.337, "youngs_modulus_gpa": 24.605, "mean_coordination": 2.776, "mean_bond_length_angstrom": 2.677, "formation_energy_ev_per_atom": -0.041, "static_dielectric_constant": 29.301, "refractive_index": 4.507, "tauc_gap_ev": 0.625, "bulk_modulus_gpa": 20.615, "shear_modulus_gpa": 9.456, "electronic_dielectric_constant": 17.715, "hse06_gap_between_levels_at_gamma_ev": 0.768, "failures": [], "structure_from_the_learned_potential": {"cubic_cell_side_angstrom": 14.083, "positions_angstrom": {"P": [[12.874, 14.055, 6.672], [3.401, 10.381, 7.203], [5.331, 9.421, 9.593], [4.125, 8.46, 7.994], [4.83, 11.065, 5.67], [11.733, 13.476, 9.621], [3.962, 11.249, 9.152], [2.469, 1.669, 2.514], [13.353, 0.971, 9.913], [10.889, 13.859, 7.611], [13.596, 1.695, 7.835]], "Sb": [[2.032, 8.824, 0.045], [0.447, 5.495, 13.819], [12.434, 6.849, 7.956], [4.496, 0.465, 3.542], [11.449, 9.246, 0.598], [10.233, 14.027, 11.692], [4.356, 4.7, 10.839], [11.184, 0.847, 4.353], [8.062, 0.665, 1.151], [10.554, 11.35, 6.915], [7.66, 13.983, 10.307], [6.168, 3.559, 5.402], [7.575, 8.714, 12.895], [12.159, 6.625, 1.603], [0.573, 1.821, 4.189], [11.675, 3.411, 7.533], [7.066, 9.738, 5.836], [9.492, 12.172, 0.813], [8.074, 9.275, 9.943], [9.935, 12.265, 4.211], [13.656, 9.458, 12.678], [1.879, 10.752, 10.643], [5.892, 2.833, 2.619], [4.977, 1.424, 13.14], [0.605, 1.995, 0.409], [8.257, 9.502, 3.1], [0.329, 10.085, 1.959], [12.422, 0.027, 0.591], [10.328, 4.964, 11.109], [10.198, 7.633, 12.644], [3.885, 9.483, 3.881], [6.898, 10.742, 0.887], [7.706, 3.91, 8.674], [10.946, 5.676, 4.107], [2.412, 5.252, 7.662], [3.67, 10.843, 12.932], [0.274, 8.194, 5.281], [2.331, 12.818, 0.457], [2.321, 1.323, 7.77], [2.271, 7.962, 9.824], [6.595, 6.046, 13.714], [9.75, 7.922, 7.484], [10.33, 3.711, 13.769], [13.034, 4.769, 9.756], [13.397, 5.395, 5.657], [7.619, 0.204, 6.6], [7.382, 6.744, 3.407], [0.274, 12.106, 7.498], [3.282, 4.126, 2.443]], "Se": [[10.109, 1.922, 2.201], [4.696, 8.163, 11.323], [0.387, 7.441, 2.597], [2.762, 7.474, 5.23], [10.05, 11.556, 12.429], [6.421, 13.317, 12.49], [12.543, 11.442, 9.508], [5.295, 2.301, 10.639], [5.335, 1.434, 6.695], [1.985, 13.735, 5.845], [4.965, 13.177, 1.389], [1.12, 13.781, 9.738], [1.947, 3.907, 9.891], [8.957, 5.688, 0.798], [13.863, 12.378, 13.373], [12.711, 11.071, 5.504], [6.055, 7.352, 5.574], [9.13, 5.4, 6.978], [13.654, 3.55, 2.377], [1.775, 10.987, 3.919], [9.892, 2.662, 9.667], [0.125, 8.71, 8.133], [2.725, 3.442, 5.828], [4.51, 13.331, 9.194], [7.698, 5.672, 10.589], [4.973, 5.383, 8.387], [10.42, 8.096, 4.921], [10.766, 8.858, 10.45], [8.621, 2.446, 5.729], [5.344, 6.838, 1.772], [2.578, 0.518, 12.636], [7.43, 13.109, 4.26], [13.709, 6.916, 11.795], [13.276, 13.74, 3.095], [8.057, 11.715, 9.007], [13.501, 3.459, 12.607], [3.07, 4.192, 13.903], [8.256, 2.283, 13.13]]}}, "structure_relaxed_by_dft": {"cubic_cell_side_angstrom": 14.254, "positions_angstrom": {"P": [[12.919, 0.021, 6.896], [3.275, 10.484, 7.115], [5.438, 9.521, 9.195], [3.918, 8.548, 7.949], [4.8, 11.171, 5.662], [12.035, 13.638, 9.906], [3.986, 11.314, 9.07], [2.509, 1.681, 2.473], [13.68, 1.01, 9.988], [11.04, 13.999, 7.944], [13.686, 1.78, 7.931]], "Sb": [[1.851, 8.799, 0.178], [0.141, 5.271, 14.107], [12.842, 6.941, 8.231], [4.654, 0.693, 3.417], [11.465, 9.187, 0.64], [10.47, 14.214, 12.016], [4.171, 4.622, 10.647], [11.548, 0.817, 4.587], [8.203, 0.587, 1.38], [10.666, 11.534, 7.195], [7.988, 0.043, 10.466], [6.266, 3.99, 5.008], [7.29, 9.014, 13.173], [11.884, 6.548, 1.795], [0.853, 1.939, 4.383], [11.677, 3.414, 7.905], [7.099, 9.929, 5.966], [9.496, 12.123, 1.015], [8.235, 9.661, 10.084], [10.143, 12.445, 4.468], [13.679, 9.364, 12.89], [2.106, 10.843, 10.904], [5.85, 3.083, 2.309], [5.117, 1.279, 13.101], [0.296, 1.773, 0.484], [8.592, 9.475, 3.387], [0.172, 10.371, 1.902], [12.353, 14.129, 0.926], [10.52, 4.926, 11.427], [9.909, 7.734, 12.967], [3.914, 9.797, 3.662], [7.002, 10.612, 1.336], [7.602, 4.248, 8.888], [10.55, 5.936, 4.297], [2.289, 5.395, 7.167], [3.763, 10.7, 13.292], [0.211, 8.148, 4.983], [2.651, 13.009, 0.45], [2.915, 0.901, 7.99], [2.31, 8.106, 9.968], [6.263, 6.334, 14.015], [9.961, 8.157, 7.969], [10.26, 3.871, 14.156], [13.39, 4.805, 9.983], [13.878, 5.473, 6.023], [7.873, 0.74, 6.407], [7.576, 6.692, 3.654], [0.255, 12.267, 7.416], [3.137, 4.23, 2.251]], "Se": [[10.478, 1.673, 2.178], [5.09, 8.256, 10.98], [0.076, 7.115, 2.558], [2.777, 7.652, 4.752], [10.014, 11.737, 12.723], [6.57, 13.398, 12.431], [12.897, 11.625, 9.715], [5.204, 2.261, 10.531], [5.561, 1.856, 6.571], [2.132, 13.88, 5.889], [5.199, 13.557, 1.248], [1.235, 13.887, 9.743], [1.881, 3.884, 9.365], [8.67, 5.861, 0.864], [14.121, 12.137, 14.155], [12.793, 11.154, 5.663], [6.249, 7.503, 5.804], [9.194, 5.713, 7.34], [13.785, 3.344, 2.432], [1.926, 11.462, 3.55], [10.316, 2.617, 10.036], [0.327, 8.833, 8.232], [2.915, 3.575, 5.48], [4.811, 13.375, 8.813], [8.046, 5.689, 11.01], [5.308, 5.455, 8.445], [10.997, 8.248, 5.352], [10.732, 9.017, 10.755], [8.706, 2.91, 5.242], [5.189, 6.903, 1.976], [2.771, 0.332, 12.614], [7.646, 13.408, 4.292], [13.899, 6.809, 12.012], [13.509, 13.846, 3.301], [8.262, 12.107, 9.031], [13.191, 3.225, 12.951], [2.665, 4.354, 13.857], [8.488, 2.109, 13.364]]}}, "run_times": ["melt and quench on a learned NEP in LAMMPS, and an anneal on PET-MAD-S 1.6, 6 runs (98 to 102 atoms): 882 to 1,330 s each on 4 vCPUs (AMD EPYC).", "r²SCAN+rVV10 relaxation in VASP, 6 runs (98 to 102 atoms): 762 to 1,242 s each on 16 vCPUs (AMD EPYC, Intel Xeon).", "r²SCAN response to a field in VASP, 2 runs (98 to 102 atoms): 1,586 to 2,875 s each on 16 vCPUs (AMD EPYC, Intel Xeon).", "r²SCAN+rVV10 force constants in VASP, 2 runs (98 to 102 atoms): 415 to 419 s each on 16 vCPUs (Intel Xeon).", "r²SCAN+rVV10 elastic constants in VASP, 6 runs (98 to 102 atoms): 989 to 2,227 s each on 16 vCPUs (AMD EPYC).", "HSE06 levels in VASP, 4 runs (98 to 102 atoms): 130 to 236 s each on 16 vCPUs (AMD EPYC, Intel Xeon).", "r²SCAN optical spectrum in VASP, 4 runs (98 to 102 atoms): 367 to 1,340 s each on 16 vCPUs (AMD EPYC, Intel Xeon).", "r²SCAN response to a field in VASP, with no result, 2 runs: 7,528 to 8,631 s each on 16 vCPUs (AMD EPYC)."]}